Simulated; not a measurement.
{"formula": "InGaO3", "space_group": "R-3", "property": "point defect", "of": {"defect": "O vacancy"}, "method": {"name": "r²SCAN supercell at one k-point, searched from several starting structures in PBEsol, corrected for its size, and set against HSE06's band edges", "program": "VASP 6.6.1, with our DFT code for the band edges and the permittivity, and pydefect 0.10.1 for the correction", "known_error": "Seven anion vacancies' levels were 0.6 eV from measured ones on average; formation energies were 0.5 eV off for Schottky and Frenkel pairs, nearly all in halides, and a like calculation of neutral oxygen vacancies was 0.8 eV off."}, "notes": ["Charges from +2 to 0 were calculated, in a supercell of 80 atoms whose images lie 10.5 Å apart. There, at one mean-value k-point, away from Γ, VASP relaxed six defect structures with PBEsol, and then, with r²SCAN, the best at each charge that the defect held. A relaxation stops, often at its first step in the second functional, once it is predicted to gain under 4 meV more in the first or 8 meV in the second, and that gain is counted. One that runs out of steps may have up to 50 meV left. The size correction (after Kumagai and Oba) uses a static permittivity of 12.1 to 16.2 by axis.", "The remaining notes are on the crystal's structure and ground state.", "The gap of an oxide of Zn, Cd, In or tetravalent Sn in r²SCAN is often half the real one."], "caution": "Some of these results are doubtful; see the notes after them.", "structure": {"cell": {"a": 5.226, "c": 14.113}, "sites": [["In", "6c", 0, 0, 0.1382], ["Ga", "6c", 0, 0, 0.3504], ["O", "18f", 0.0223, 0.3797, 0.9216]], "relaxed_in": "r²SCAN", "starting_structure": "a calculated one from the Alexandria database"}, "values": {"host_band_gap_eV": 3.42, "stable_charges": null, "transition_levels": [{"charges": "+2/+1", "above_valence_band_eV": null, "below_conduction_band_eV": null}, {"charges": "+1/0", "above_valence_band_eV": null, "below_conduction_band_eV": null}], "formation_energy_with_fermi_level_at_valence_band_top_eV": {"+2": -4.17, "+1": null, "0": 1.35}, "formation_energy_with_fermi_level_in_mid_gap_eV": null, "growth_for_these_energies": {"favours_the_defect": "most", "chemical_potentials_from_elements_at_0_K_eV": {"O": -3.07}, "in_equilibrium_with": ["the phases into which the crystal would decompose, in its place", "solid Ga₂O₃ from the Materials Project", "solid InO from Alexandria"]}, "opposite_growth": {"chemical_potentials_from_elements_at_0_K_eV": {"O": -1.1}, "in_equilibrium_with": ["the phases into which the crystal would decompose, in its place", "O₂ gas at 1000 K and 1 bar"], "adds_to_formation_energy_eV": 1.97}, "unpaired_electrons": {"+2": 0, "+1": 1, "0": 0}}, "ground_state": {"method": "r²SCAN", "program": "our DFT code", "energy_above_hull_meV_per_atom": 44, "magnetic_order": "none"}, "notes_on_the_results": {"notes": ["Aligned by the mean electrostatic potential, HSE06's valence-band top lies 0.77 eV below r²SCAN's, and its conduction-band bottom 0.21 eV above r²SCAN's, whose gap is 2.44 eV with the supercell's settings. Unless it is said below, a deep level stays put while those edges move, so its depth changes by that edge's shift.", "The charges' crossing (+2/0) lies 2.76 eV above the valence-band top.", "At a charge of +2, its 2 nearest Ga (at first 1.95 to 2.07 Å away) move about 0.25 Å outwards, and its 2 nearest In (at first 2.11 to 2.27 Å away) move about 0.2 Å outwards. At a charge of 0, its 2 nearest Ga (at first 1.95 to 2.07 Å away) move about 0.1 Å outwards, and its 2 nearest In (at first 2.11 to 2.27 Å away) move by up to 0.4 Å inwards. At a charge of +1 the defect has the localised electron. 29% of its orbital is on one In, with 22% in all on three O nearby. The In's 5 bonds to O, of 2.06 to 2.22 Å, lengthen by between 0.06 and 0.19 Å. The In moves 0.30 Å relative to those neighbours.", "These energies put the crystal 42 meV per atom above its competing phases of other formulas, so it is taken as level with them, which narrows the chemical potentials' range or fixes them.", "The following capture's numbers are only for information, and aren't settled, since the energy of one of its two charges isn't. At a charge of +1 the defect can capture a hole from the valence-band top, which frees 2.45 eV. The atoms then move, by 4.0 amu^½ Å in mass-weighted distance, and give 0.97 eV to phonons, so the emission peaks at 1.49 eV. Of that relaxation, 0.32 eV is the correction for the cell's size, mostly for the ions' polarisation beyond it. The motion and its forces are only those within the cell. By the forces that set off that motion, the phonons' mean energy is 43 meV, and so the Huang–Rhys factor is 23. That makes the band 0.48 eV wide at half its height in the cold, and 0.58 eV at 300 K. The two states' parabolas cross 0.57 eV up, which is the classical barrier to capture without light. Any error in HSE06's gap passes into these energies.", "No run was made at a negative charge, since the search stops where PBEsol shows no level of the defect's own for more electrons, so such a state isn't ruled out.", "At a charge of +1 the electron is loosely trapped. In our tests such ones came out up to 1.1 eV deeper than in HSE06, so that charge's energy and levels aren't settled. That charge may be the lowest in mid-gap, so the energy there isn't settled.", "These numbers aren't settled, and are only for information. The charges that came out stable are +2, +1 and 0. With the Fermi level at the valence-band top, the formation energy came out at −1.72 eV at a charge of +1. A localised carrier's energy is from an orbital of the distorted cell without it, and moves with its band edge from r²SCAN to HSE06. Counted from the valence-band top, the runs put the level (+2/+1) at 2.45 eV and the level (+1/0) at 3.07 eV. In mid-gap the formation energy came out at −0.76 eV.", "O₂ is taken as no richer than at 1000 K and 1 bar, and all else is at 0 K. With the Fermi level less than 2.09 eV above the valence-band top its energy is below zero, so it would form until it had pushed the Fermi level back.", "HSE06 often makes so wide a gap too narrow, by a few tenths of an eV or, in the widest, by over 2 eV, so levels may lie further from one edge or both than is given, and one just inside the true gap may be missed. The edges' error also passes into the formation energies of charged states, and of those with a shallow or localised carrier.", "The remaining notes are on the crystal's structure and ground state.", "The crystal lies 44 meV per atom above another structure of this formula, a measured one (COD 4031807) in space group P6_3/mmc."]}, "run_times": {"this_property": ["Our DFT code, r²SCAN single point (10 atoms, 98 k-points): 7 s on 4 vCPUs (AMD EPYC).", "Our DFT code, HSE06 single point with band energies (10 atoms, 98 k-points, bands at 3 k-points): 50 s on 16 vCPUs (AMD EPYC).", "Our DFT code, r²SCAN single point with band energies (10 atoms, 196 k-points, bands at 4 k-points): 9 s on 4 vCPUs (AMD EPYC).", "Our DFT code, r²SCAN DFPT Γ-point phonons, permittivity and Born charges with their ground state (10 atoms, 5×5×5 k-mesh, further k-points of its own for the field's response): 31 s on 16 vCPUs (AMD EPYC).", "pydefect, finite-size charge corrections, 11 runs: 2 to 3 s each on 4 vCPUs (Intel Xeon), summing to 24 s.", "Its runs, timed or not, include those on the perfect crystal, and any on an element, but not those behind its hull of competing phases."]}}